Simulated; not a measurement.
{"formula": "CeCuSb2", "space_group": "P4/nmm", "property": "surface energy and work function", "of": {"face": "(0 0 1)", "termination": "half a plane of Sb, with Ce at 2.56 Å beneath it as cut"}, "method": {"name": "r²SCAN on a slab", "program": "dft"}, "notes": ["The cut leaves half of one plane on each side, and a face that ends in a whole plane can have very different values.", "The cut breaks 21.1 Ce–Sb (3.36 to 3.37 Å) and 10.5 Sb–Sb (3.08 Å) bonds per nm², for the two new faces together.", "The slab is bare and stoichiometric. A learned potential (PET-OMat) chose its cut and starting positions, from which r²SCAN relaxed it.", "The values leave out spin–orbit coupling.", "The remaining notes are on the crystal's structure and ground state.", "r²SCAN leaves the 4f electron of trivalent Ce at the Fermi level, which can make an insulator a metal. A partly filled 4f shell has several states in r²SCAN, and a calculation can end in one that is up to 0.1 eV per atom above the lowest.", "r²SCAN can give a metal moments that are too large, or that the real one lacks, and can choose the wrong order."], "caution": "Some of these results are doubtful; see the notes after them.", "structure": {"origin_choice": 2, "cell": {"a": 4.358, "c": 10.228}, "sites": [["Ce", "2c", 0.25, 0.25, 0.2495], ["Cu", "2a", 0.75, 0.25, 0], ["Sb", "2b", 0.75, 0.25, 0.5], ["Sb", "2c", 0.25, 0.25, 0.8511]], "relaxed_in": "r²SCAN", "starting_structure": "a calculated one from the Materials Project", "slab": {"atoms": 32, "thickness_A": 20.5, "surface_cell": {"a": 4.36, "b": 8.71, "gamma": 90.0}}}, "values": {"surface_energy_J_per_m2": null, "work_function_eV": null}, "ground_state": {"method": "r²SCAN", "program": "dft", "energy_above_hull_meV_per_atom": 0, "magnetic_order": "antiferromagnetic", "kind_of_order_is_decided_in_this_method": false}, "notes_on_the_results": {"notes": ["Those differ slightly, which adds to the error of any difference between the runs, and can by itself fail a check.", "The slab, or the cell that it's set against, may not have kept the crystal's state of spins and orbitals. So its figures are unreliable, and none is given as a value.", "The remaining notes are on the crystal's structure and ground state.", "The magnetic order is undecided, since the lowest states are too close to rank with confidence.", "An earlier run with moments ended about 31 meV per atom below the ground state that is given, in a state of the electrons that the final runs didn't find again. So the crystal's energy is probably too high by about that, and the differences between its magnetic orders are in doubt."], "on_the_method": {"known_error": "None applies, since it gives no value."}}, "run_times": {"this_property": ["The learned potential PET-OMat, first guess at the structure, which DFT may not use (16 atoms): 9 s on 4 vCPUs (AMD EPYC).", "The learned potential PET-OMat, screening and relaxations of candidate slabs, 3 runs (at most 96 atoms): from 31 s (1 face) to 2.3 min (12 faces) on 16 vCPUs (Intel Xeon), summing to 3.8 min.", "r²SCAN relaxation in a fixed cell (48 atoms, 20 k-points, spin-polarised, cell with vacuum, 7 steps): 13 min on 16 vCPUs (Intel Xeon).", "r²SCAN single point, 2 runs (spin-polarised): 6.1 min (48 atoms, 35 k-points, cell with vacuum) and 6.2 min (16 atoms, 595 k-points) on 16 vCPUs.", "r²SCAN relaxation in a fixed cell, with its SCF unconverged, 2 runs (32 atoms, 45 k-points, spin-polarised, cell with vacuum): 43 min and 71 min (3 steps) on 16 vCPUs (Intel Xeon).", "r²SCAN relaxation in a fixed cell, 2 runs (32 atoms, 45 k-points, spin-polarised, cell with vacuum): 3.1 h (8 steps) and 4.7 h (12 steps) on 32 vCPUs (Intel Xeon).", "r²SCAN relaxation in a fixed cell (32 atoms, 36 k-points, spin-polarised, cell with vacuum, 6 steps): 76 min on 16 vCPUs (Intel Xeon).", "r²SCAN single point, with its SCF unconverged, 3 runs (32 atoms, spin-polarised, cell with vacuum): from 39 min (78 k-points) to 85 min (91 k-points) on 16 vCPUs (Intel Xeon), summing to 3.0 h.", "r²SCAN single point, 3 runs (32 atoms, spin-polarised, cell with vacuum): from 76 min (78 k-points) to 3.4 h (91 k-points) on 32 vCPUs (Intel Xeon), summing to 6.8 h.", "r²SCAN single point, 2 runs (16 atoms, spin-polarised): 9.0 min (637 k-points) and 11 min (624 k-points) on 16 vCPUs (Intel Xeon).", "Together these used 580 vCPU-hours.", "These runs were for 4 cuts of its faces together."]}}